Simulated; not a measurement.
{"formula": "Fr2SbI5", "space_group": "I4mm", "property": "electric field gradients and quadrupole couplings", "method": {"name": "r²SCAN+rVV10", "program": "dft", "known_error": "In our tests on 74 crystals, 83 quadrupole couplings of various elements lay typically 10% from the measured ones, and within 25% four times in five, though small ones can be far off."}, "notes": ["The gradients are for atoms at rest. Vzz is the tensor's principal value of largest size. A coupling is the size of eQVzz/h, for the isotope's tabulated quadrupole moment Q (Stone, IAEA, INDC(NDS)-0833, 2021). A site's number counts its element's sites in the structure's order.", "Spin–orbit coupling is left out, which can move the gradients at and beside Sb and I. In our tests it moved some heavy elements' by next to nothing, and Bi's in Bi₂Se₃ by over half.", "We haven't compared a gradient at Fr with measurement, so the known error doesn't cover it.", "The remaining notes are on the crystal's structure and ground state.", "Nearly all the compounds of Fr from which the hull is built are copies of like elements' compounds, so a missing competing phase is likelier than usual.", "The gap of a halide in r²SCAN+rVV10 is typically 25 to 35% too narrow, by our tests.", "With spin–orbit coupling a gap in r²SCAN+rVV10 is usually too narrow, so it needn't be nearer the real one than the gap without."], "values": {"sites": {"Fr": {"Vzz_1e21_V_per_m2": 4.86, "asymmetry": 0.59}, "Sb": {"Vzz_1e21_V_per_m2": -9.37, "asymmetry": 0.0, "isotope": "121Sb", "quadrupole_coupling_size_MHz": 123, "highest_NQR_line_MHz": 36.9}, "I1": {"Vzz_1e21_V_per_m2": 78.8, "asymmetry": 0.0, "Vzz_axis": "along c (towards a neighbouring Sb)", "isotope": "127I", "quadrupole_coupling_size_MHz": 1312, "highest_NQR_line_MHz": 393}, "I2": {"Vzz_1e21_V_per_m2": 36.5, "asymmetry": 0.06, "Vzz_axis": "at right angles to c (towards a neighbouring Sb)", "isotope": "127I", "quadrupole_coupling_size_MHz": 607, "highest_NQR_line_MHz": 182}}}, "structure": {"cell": {"a": 8.676, "c": 10.616}, "sites": [["Fr", "4b", 0, 0.5, 0], ["Sb", "2a", 0, 0, 0.2534], ["I", "2a", 0, 0, 0.5119], ["I", "8c", 0.2467, 0.2467, 0.2506]], "relaxed_in": "r²SCAN+rVV10", "starting_structure": "a guess, made by putting other elements into another crystal's structure, with its cell estimated from like compounds, by learned potentials and a fit to DFT's volumes"}, "ground_state": {"method": "r²SCAN+rVV10", "program": "dft", "energy_above_hull_meV_per_atom": 47, "magnetic_order": "none"}, "notes_on_the_results": {"notes": ["By Löwdin's projections, I1's p orbital along the axis of Vzz holds 1.34 electrons, and the two across it 1.93 each on average; I2's p orbital along the axis of Vzz holds 1.62 electrons, and the two across it 1.93 each on average. These counts move charge from anions to cations, so they compare only between sites with like neighbours, and to about 0.03 electron. In our tests such counts followed large changes of a gradient, but not always those of about 10%."]}, "run_times": {"this_property": ["r²SCAN+rVV10 single point with electric field gradients (8 atoms, 5×5×5 k-mesh): 22 s on 4 vCPUs (AMD EPYC).", "r²SCAN+rVV10 single point (8 atoms, 5×5×5 k-mesh): 29 s on 4 vCPUs (AMD EPYC).", "Together these used 3.4 vCPU-minutes."]}}